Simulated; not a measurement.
{"formula": "Ti6RhIr", "space_group": "Cmmm", "property": "electric field gradients and quadrupole couplings", "method": {"name": "r²SCAN", "program": "dft", "known_error": "These runs use the DFT code's usual PAW data, as the ground state did."}, "notes": ["The gradients are for atoms at rest. Vzz is the tensor's principal value of largest size. A coupling is the size of eQVzz/h, for the isotope's tabulated quadrupole moment Q (Stone, IAEA, INDC(NDS)-0833, 2021). A site's number counts its element's sites in the structure's order.", "Spin–orbit coupling is left out, which can move the gradients at and beside Ir. In our tests it moved some heavy elements' by next to nothing, and Bi's in Bi₂Se₃ by over half.", "The gradients are those of the magnetic state, whose order, uneven filling of the orbitals or slight distortion can give a site a gradient or an asymmetry that the structure's symmetry forbids. Where it makes a site's atoms differ, the largest is given. An NQR line leaves out the hyperfine field of that order, which would split it.", "The remaining notes are on the crystal's structure and ground state.", "r²SCAN can give a metal moments that are too large, or that the real one lacks, and can choose the wrong order."], "caution": "Some of these results are doubtful; see the notes after them.", "values": {"sites": {"Ti1": {"Vzz_1e21_V_per_m2": -2.65, "asymmetry": 0.69, "isotope": "49Ti", "quadrupole_coupling_size_MHz": 15.8, "highest_NQR_line_MHz": 3.22}, "Ti2": {"Vzz_1e21_V_per_m2": 1.87, "asymmetry": 0.98, "isotope": "49Ti", "quadrupole_coupling_size_MHz": 11.2, "highest_NQR_line_MHz": 2.15}, "Ti3": {"Vzz_1e21_V_per_m2": -2.84, "asymmetry": 0.05, "isotope": "49Ti", "quadrupole_coupling_size_MHz": 17.0, "highest_NQR_line_MHz": 3.64}, "Rh": {"Vzz_1e21_V_per_m2": 9.73, "asymmetry": 0.17}, "Ir": {"Vzz_1e21_V_per_m2": 26.0, "asymmetry": 0.02, "Vzz_axis": "along a", "isotope": "191Ir", "quadrupole_coupling_size_MHz": 513, "highest_NQR_line_MHz": 256}}}, "structure": {"cell": {"a": 6.234, "b": 9.043, "c": 4.448}, "sites": [["Ti", "4e", 0.25, 0.25, 0], ["Ti", "4h", 0.2504, 0, 0.5], ["Ti", "4j", 0, 0.2514, 0.5], ["Rh", "2a", 0, 0, 0], ["Ir", "2b", 0.5, 0, 0]], "relaxed_in": "r²SCAN", "starting_structure": "a calculated one from the Alexandria database"}, "ground_state": {"method": "r²SCAN", "program": "dft", "energy_above_hull_meV_per_atom": 49, "magnetic_order": "antiferromagnetic"}, "notes_on_the_results": {"notes": ["By Löwdin's projections in the DFT code, Ir's d orbitals hold 7.98 electrons, and dxy + dx²−y² − (dxz + dyz)/2 − dz² is +0.02, with z along the axis of Vzz. These counts move charge from anions to cations, so they compare only between sites with like neighbours, and to about 0.03 electron. A positive imbalance makes Vzz more positive, but uneven p orbitals, which aren't counted, often outweigh it.", "The gradient at Ir is less sure than the known error says.", "At Ti1, Ti2, Ti3 and Rh, a coarser mesh of k-points may change the gradient by up to a quarter, or by 0.04 × 10²¹ V/m² where it is small.", "Where the asymmetry is near 1, Vzz's sign and axis say little."]}, "run_times": {"this_property": ["r²SCAN single point with electric field gradients (8 atoms, 3,042 k-points, spin-polarised): 1.7 min on 16 vCPUs (Intel Xeon).", "r²SCAN single point with electric field gradients on a coarser k-mesh as a check (8 atoms, 1,400 k-points, spin-polarised): 6.7 min on 4 vCPUs (Intel Xeon).", "r²SCAN single point (8 atoms, 720 k-points, spin-polarised): 50 s on 16 vCPUs (AMD EPYC).", "Together these used 67 vCPU-minutes."]}}